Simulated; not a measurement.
{"film": "amorphous In–W oxide (In:W = 5:1)", "defect": "one added H", "series": "Added H atoms in amorphous In–W oxide (In:W = 5:1), from site to site", "method": "Plane-wave PAW DFT in our DFT code, at the one k-point (¼, ¼, ¼) and at the film's own fixed lattice. r²SCAN found the structures, with the middle of a smooth cutoff at 330 eV in the searches and then at 540 eV. HSE06, DD-PBE0 and HISS are single points at those structures, at 510 eV. DD-PBE0 has 1/ε∞ = 0.258 of exact exchange, by the film's calculated ε∞, and HISS is a double range-separated hybrid. An even number of electrons was relaxed without spin, and then tested for a lower magnetic state in r²SCAN, but in the hybrids' single points only at saddles with a narrow gap, and where W has about a fifth or more of r²SCAN's highest filled level. \"HSE06, relaxed\" is no single point, but has each structure converged again in HSE06. At each charge DFT relaxed starting structures about the site, and for a full shell that stayed there a learned potential proposed more. The lowest form at the site was taken, which needn't be the lowest in the cell. Where hops were searched, it then settled, step by step, into any lower minimum that it reaches with its electrons kept, either over less than 0.2 eV or, if that minimum is no hop away, by a way no higher than its lowest hop. Values are for the settled form unless they say otherwise. No search was made for single electrons on one or two W ions, which r²SCAN may not hold. H was searched throughout one sphere, of radius 3.5 Å about an O, so its forms lie at different places. At +1 it's a hydroxyl. At −1 it was searched as H⁻ on metal, and separately as a hydroxyl beside two electrons that metals trap within 4.2 Å of the H, and a level takes the lower of those in each method unless it says otherwise. That second search mostly began by drawing two metals together as the O between them made way, or by making room for a lone pair on any Sn, Sb or Ge. It had no learned potential, hops or settling, so how fast its form arises is unknown, and charge 0 wasn't started from it. A hop moves an O or H by over 1.5 Å to another site, or changes what an H is bonded to. It keeps any trapped electrons at every minimum and saddle on its way, and in r²SCAN has a barrier back of at least 0.15 eV. Its barrier is r²SCAN's highest saddle over the start, with no zero-point energy or correction for images. Where it has several, those within 0.1 eV of that one were tested too, and some lower ones, as where its prefactor is large. Its rate adds the waiting time over any of them that lengthens the wait by a quarter or more in some method. An untested one may still be the slowest. A rate is along that one way, and counts no time in any minimum but the start. A hop's end may fall further. A single hop may be undone, so these aren't the activation energies of diffusion. Climbing-image nudged elastic bands (NEBs) ran towards the likeliest neighbouring minima. A saddle was sought at each hump, and any that converged was relaxed down both sides, until saddles, or NEBs with no hump, joined the two ends, or a few rounds had run. The lowest hops found are given, with each sort of end in turn. Rates are from harmonic transition-state theory with quantum modes and no thermal expansion, times Skodje and Truhlar's tunnelling factor for a parabolic barrier. A prefactor is one saddle's rate divided by exp(−barrier/kT), so it includes the zero-point energy, which the barrier leaves out. Every method's rate has r²SCAN's prefactor, in which any other mode within 15 cm⁻¹ of zero counts as 15. The modes are the whole cell's, at the lower cutoff. Structures and charges are r²SCAN's. A metal counts as bonded to O and to H within 2.65 and 2.45 Å for In and 2.55 and 2.25 Å for W. A bond to O is broken or made if it passes that by 0.15 Å on both sides. Coordinates are in Å from the O, the vacant site, the H or the middle of two H.", "film's_making": "The film is modelled by 6 cubic and periodic cells of 165 atoms, with no surface and no hydrogen of their own. They're fully oxidised (In at +3, W at +6), so no cation dopes them, and they have no carriers. A learned potential cooled each from a melt, at 30 K/ps from 1,900 to 700 K, at no pressure. Its cations began mixed at random, and cells so small can't show whether they would separate. r²SCAN relaxed the cells to zero pressure, though a cube keeps a shear stress, mostly of 1 to 2 GPa, and aged them: it put a vacancy (neutral, and +2) or a proton at each O, or a hydride beside each metal atom, relaxed, undid that and relaxed again, and kept forms that were over 0.04 eV lower with no O–O or metal–metal bond. A wider search can still find lower ones. A sputtered or ALD film isn't made so, and its structure may differ.", "known_errors": "A random sample of defects was repeated, across some tens of amorphous oxides of In or Sn with various other cations. At the same structures, 55 r²SCAN barriers differed in VASP by 0.04 eV (root mean square; 5% of their mean). Against the RPA at the same structures, 227 barriers differed by 14% of their mean in r²SCAN, 8% in HSE06, 7% in DD-PBE0 and 18% in HISS (root mean squares). On average r²SCAN's were 7% lower, and HISS's 7% higher. The following tests are of the same methods in amorphous In–Ga–Zn oxides, and not in this film. At 34 sites r²SCAN's search was repeated with twice the effort and another seed. Of their 50 lowest barriers, 37 stayed within 0.05 eV. The rest moved by a median of 24%, and three several-fold, mostly as the defect began in another form. At the full cutoff and with opposite finite differences, 12 hops' r²SCAN prefactors moved by 0.08 of a decade (root mean square; 20%), but the harmonic approximation itself wasn't tested. Converged again in cells eight times as large, in r²SCAN at the lower cutoff, 61 barriers moved by 0.10 eV (root mean square; 12% of their mean), and most where the defect rearranges the film widely. Nine more had saddles whose filled level lay over r²SCAN's conduction edge or within 0.3 eV of it, and at least four of those ionised. Even with their electrons kept at the defect, the nine fell by 25% on average (17% in HSE06 at those structures), and two by over 75%. ", "lab_check": "Nothing that this method gives for defects in this film has been checked against measurements. Against six measured amorphous oxides with Sn or Mg, HSE06's gaps were on average 31% too narrow, and HISS's and DD-PBE0's 12 and 15% off (root mean squares). What follows is of the same method in oxides of In, Ga and Zn alone. We found no measurement of single hops in a film, or of H⁻'s, so only H⁺'s long-range diffusion was tested. For H⁺ in crystalline In₂O₃, HSE06's diffusivity at 450 °C was 6 times the measured one, within our bar of 30 times, but its activation energy was 44% (0.21 eV) too high, which misses our bar of 25%. In amorphous InGaZnO₄, HSE06's diffusivity (a geometric mean of eight cells) was off from four measured ones by a factor of 12 (from the logarithms' root mean square), within the bar of 30, being about 12 times too low at 100 °C and 19 times too high at 400. Its activation energy was 54% (0.44 eV) over the slope through those four, which misses the bar of 25%, and the other methods' were 46 to 68% over. The search was widened after the first comparison, in which HSE06 had a factor of 14 and 61%. The four are from one study, by way of a later paper's figure, of films rich in H whose ratio we took to be 1:1:1, and don't lie on one line: deuterium's slope up to 200 °C is 0.89 eV, and H's from 300 °C is 1.29. In crystalline ZnO, where we set no bar as measured slopes disagree, HSE06's diffusivity at 300 °C was about 85 times two measured ones, which traps may lower. Models of films' anneals and transistors' drift that were built on like calculations have missed their tests against measurements.", "cell": {"atoms": "In50 W10 O105", "side_Å": 13.17, "film's_density_g/cm³": 6.73}, "site": "cell 6, site 117, an O that was chosen at random, apart from its cell's others", "charges": [{"charge": "+1", "start": {"hydrogen_is": "a hydroxyl", "hydrogen": [{"nearest_O_Å": 0.996, "next_O_Å": 1.57, "between_those_O_Å": 2.56, "nearest_O's_metals": "In at 2.21 Å (5 O), In at 2.23 Å (6 O), In at 2.24 Å (6 O)", "Bader_charge_e": 0.61}]}, "search": "20 relaxations at neighbouring places, 34 NEBs and 38 saddles", "hops": [{"hop": "the proton moves to another O", "saddles_on_the_way": 1, "H_moves_Å": [1.69], "film's_change": {"furthest_move": "In by 0.70 Å", "move_over_0.5_Å": "1 In and 1 O", "bonds_broken": "2 In–O", "bonds_made": "1 In–O"}, "saddle": {"its_unstable_mode_moves_most": "H", "hydrogen": [{"nearest_O_Å": 1.102, "next_O_Å": 1.35, "between_those_O_Å": 2.44, "nearest_O's_metals": "W at 1.92 Å (6 O), In at 2.24 Å (6 O)", "Bader_charge_e": 0.61}], "imaginary_wavenumber_cm⁻¹": 271}, "end": {"hydrogen_is": "a hydroxyl", "hydrogen": [{"nearest_O_Å": 0.987, "next_O_Å": 1.72, "between_those_O_Å": 2.63, "nearest_O's_metals": "In at 2.12 Å (5 O), W at 2.25 Å (6 O), In at 2.42 Å (6 O)", "Bader_charge_e": 0.61}]}, "end_over_the_start_eV": {"r²SCAN": 0.62, "HSE06": 0.68, "DD-PBE0": 0.68, "HISS": 0.74, "HSE06, relaxed": 0.64}, "barrier's_range_across_methods": {"eV": 0.23, "percent_of_their_mean": 22}, "zero-point_change_eV": -0.11, "rates": {"100 °C": {"prefactor_THz": 93.0, "log10_of_the_rate_per_second": {"r²SCAN": 1.0, "HSE06": -0.5, "DD-PBE0": -0.6, "HISS": -2.2, "HSE06, relaxed": 0.3}, "range_in_decades": 3.1, "H's_rate_over_D's": 2.1}, "250 °C": {"prefactor_THz": 40.0, "log10_of_the_rate_per_second": {"r²SCAN": 4.3, "HSE06": 3.3, "DD-PBE0": 3.2, "HISS": 2.1, "HSE06, relaxed": 3.9}, "range_in_decades": 2.2, "H's_rate_over_D's": 1.7}, "400 °C": {"prefactor_THz": 26.0, "log10_of_the_rate_per_second": {"r²SCAN": 6.2, "HSE06": 5.4, "DD-PBE0": 5.3, "HISS": 4.5, "HSE06, relaxed": 5.8}, "range_in_decades": 1.7, "H's_rate_over_D's": 1.5}}}, {"hop": "the proton moves to another O", "saddles_on_the_way": 1, "H_moves_Å": [1.58], "film's_change": {"furthest_move": "In by 0.62 Å", "move_over_0.5_Å": "1 In", "bonds_broken": "1 In–O", "bonds_made": "1 In–O"}, "saddle": {"its_unstable_mode_moves_most": "H", "hydrogen": [{"nearest_O_Å": 1.225, "next_O_Å": 1.24, "between_those_O_Å": 2.41, "nearest_O's_metals": "In at 2.15 Å (6 O), W at 2.17 Å (6 O), In at 2.23 Å (6 O)", "Bader_charge_e": 0.6}], "imaginary_wavenumber_cm⁻¹": 1123}, "end": {"hydrogen_is": "a hydroxyl", "hydrogen": [{"nearest_O_Å": 0.979, "next_O_Å": 2.0, "between_those_O_Å": 2.71, "nearest_O's_metals": "In at 2.18 Å (6 O), In at 2.27 Å (6 O), W at 2.32 Å (6 O)", "Bader_charge_e": 0.6}]}, "end_over_the_start_eV": {"r²SCAN": 0.63, "HSE06": 0.61, "DD-PBE0": 0.61, "HISS": 0.65, "HSE06, relaxed": 0.61}, "barrier_eV": {"HSE06": 0.99, "DD-PBE0": 0.99, "HISS": 1.02, "HSE06, relaxed": 0.98}, "barrier's_range_across_methods": {"eV": 0.04, "percent_of_their_mean": 4}, "zero-point_change_eV": -0.11, "rates": {"100 °C": {"prefactor_THz": 830.0, "log10_of_the_rate_per_second": {"HSE06": 1.6, "DD-PBE0": 1.6, "HSE06, relaxed": 1.7}, "range_in_decades": 0.5, "H's_rate_over_D's": 5.4}, "250 °C": {"prefactor_THz": 230.0, "log10_of_the_rate_per_second": {"r²SCAN": 4.6, "HSE06": 4.9, "DD-PBE0": 4.8, "HISS": 4.6, "HSE06, relaxed": 4.9}, "range_in_decades": 0.3, "H's_rate_over_D's": 3.0}, "400 °C": {"prefactor_THz": 130.0, "log10_of_the_rate_per_second": {"r²SCAN": 6.5, "HSE06": 6.7, "DD-PBE0": 6.7, "HISS": 6.5, "HSE06, relaxed": 6.8}, "range_in_decades": 0.3, "H's_rate_over_D's": 2.3}}}, {"hop": "the proton moves to another O", "saddles_on_the_way": 1, "H_moves_Å": [2.63], "film's_change": {"furthest_move": "O by 1.16 Å", "move_over_0.5_Å": "3 O", "bonds_broken": "2 In–O and 1 W–O"}, "saddle": {"its_unstable_mode_moves_most": "H", "hydrogen": [{"nearest_O_Å": 1.174, "next_O_Å": 1.31, "between_those_O_Å": 2.4, "nearest_O's_metals": "In at 2.11 Å (5 O), In at 2.24 Å (5 O), W at 2.53 Å (6 O)", "Bader_charge_e": 0.6}], "imaginary_wavenumber_cm⁻¹": 1060}, "end": {"hydrogen_is": "a hydroxyl", "hydrogen": [{"nearest_O_Å": 0.973, "next_O_Å": 2.34, "between_those_O_Å": 3.27, "nearest_O's_metals": "In at 2.14 Å (5 O), In at 2.17 Å (5 O)", "Bader_charge_e": 0.6}]}, "end_over_the_start_eV": {"r²SCAN": 0.22, "HSE06": 0.24, "DD-PBE0": 0.24, "HISS": 0.31, "HSE06, relaxed": 0.23}, "barrier_eV": {"HSE06": 1.12, "DD-PBE0": 1.13, "HISS": 1.29, "HSE06, relaxed": 1.11}, "barrier's_range_across_methods": {"eV": 0.26, "percent_of_their_mean": 23}, "zero-point_change_eV": -0.15, "rates": {"100 °C": {"prefactor_THz": 11000.0, "log10_of_the_rate_per_second": {"r²SCAN": 2.1, "HSE06": 1.0, "DD-PBE0": 0.8, "HISS": -1.4, "HSE06, relaxed": 1.0}, "range_in_decades": 3.5, "H's_rate_over_D's": 5.2}, "250 °C": {"prefactor_THz": 2800.0, "log10_of_the_rate_per_second": {"r²SCAN": 5.5, "HSE06": 4.7, "DD-PBE0": 4.6, "HISS": 3.0, "HSE06, relaxed": 4.7}, "range_in_decades": 2.5, "H's_rate_over_D's": 3.0}, "400 °C": {"prefactor_THz": 1500.0, "log10_of_the_rate_per_second": {"r²SCAN": 7.4, "HSE06": 6.8, "DD-PBE0": 6.7, "HISS": 5.5, "HSE06, relaxed": 6.8}, "range_in_decades": 1.9, "H's_rate_over_D's": 2.3}}, "notes": ["Its prefactor is unusually large, as the modes are much softer at the saddle. The harmonic rate may be too high."]}]}, {"charge": "−1", "start": {"hydrogen_is": "H on metal", "hydrogen": [{"nearest_O_Å": 2.681, "its_metals": "In at 1.96 Å (5 O), In at 2.04 Å (5 O)", "Bader_charge_e": -0.44}]}, "search": "22 relaxations at neighbouring places, 21 NEBs and 23 saddles", "ionising": "It can give electrons to the conduction band, as it becomes a hydroxyl. In r²SCAN the lowest such way found has its top 1.19 eV over the start. That is only an upper bound, and has no rate, since the band lies well over its true edge at this k-point.", "hops": [{"hop": "H moves among the metals", "saddles_on_the_way": 3, "at_the_highest": "a rearrangement on the way", "H_moves_Å": [2.55], "film's_change": {"furthest_move": "O by 1.21 Å", "move_over_0.5_Å": "4 O and 3 In", "bonds_broken": "3 In–O", "bonds_made": "4 In–O"}, "saddle": {"its_unstable_mode_moves_most": "O", "hydrogen": [{"nearest_O_Å": 2.573, "its_metals": "In at 1.75 Å (5 O)", "Bader_charge_e": -0.37}], "moving_O's_metals": "In at 2.10 Å (6 O), In at 2.16 Å (5 O), In at 2.23 Å (5 O)", "imaginary_wavenumber_cm⁻¹": 69}, "end": {"hydrogen_is": "H on metal", "hydrogen": [{"nearest_O_Å": 2.806, "its_metals": "In at 1.76 Å (4 O)", "Bader_charge_e": -0.38}]}, "end_over_the_start_eV": {"r²SCAN": 0.02, "HSE06": 0.14, "DD-PBE0": 0.13, "HISS": 0.26}, "barrier_eV": {"HSE06": 0.24, "DD-PBE0": 0.24, "HISS": 0.3, "HSE06, relaxed": 0.25}, "barrier's_range_across_methods": {"eV": 0.08, "percent_of_their_mean": 31}, "zero-point_change_eV": 0.0, "other_saddles_that_slow_it": [{"over_r²SCAN's_highest_eV": {"r²SCAN": -0.1, "HSE06": 0.07, "DD-PBE0": 0.08, "HISS": 0.22}, "imaginary_wavenumber_cm⁻¹": 39, "zero-point_change_eV": -0.07, "prefactor_THz": {"100 °C": 26.0, "250 °C": 21.0, "400 °C": 19.0}}], "rates": {"100 °C": {"prefactor_THz": 1.9, "log10_of_the_rate_per_second": {"r²SCAN": 9.3, "HSE06": 8.8, "DD-PBE0": 8.9, "HISS": 6.4, "HSE06, relaxed": 8.7}, "range_in_decades": 2.9, "H's_rate_over_D's": 0.9}, "250 °C": {"prefactor_THz": 2.3, "log10_of_the_rate_per_second": {"r²SCAN": 10.2, "HSE06": 9.9, "DD-PBE0": 9.9, "HISS": 8.3, "HSE06, relaxed": 9.7}, "range_in_decades": 1.9, "H's_rate_over_D's": 0.9}, "400 °C": {"prefactor_THz": 2.5, "log10_of_the_rate_per_second": {"r²SCAN": 10.7, "HSE06": 10.4, "DD-PBE0": 10.5, "HISS": 9.3, "HSE06, relaxed": 10.3}, "range_in_decades": 1.4, "H's_rate_over_D's": 1.0}}, "notes": ["At the end, relaxing in HSE06 led to another structure, with a move of 0.9 Å, so that has no value.", "Its rates, and H's over D's (in r²SCAN), count the other saddle given too, while the barrier and the prefactor beside them are those of r²SCAN's highest alone. A height over it is from single points at both saddles, as the search left them, with spin tested only at a narrow gap. Relaxed HSE06 takes HSE06's."]}, {"hop": "from H on metal to a hydroxyl", "saddles_on_the_way": 2, "H_moves_Å": [3.87], "film's_change": {"furthest_move": "O by 1.65 Å", "move_over_0.5_Å": "3 O and 1 In", "bonds_broken": "5 In–O", "bonds_made": "4 In–O"}, "saddle": {"its_unstable_mode_moves_most": "H", "hydrogen": [{"nearest_O_Å": 1.436, "next_O_Å": 2.69, "between_those_O_Å": 2.8, "nearest_O's_metals": "In at 2.16 Å (6 O), In at 2.19 Å (6 O), In at 2.26 Å (5 O)", "its_metals": "In at 1.79 Å (4 O)", "Bader_charge_e": -0.01}], "atoms_within_3.5_Å_of_the_moving_H_xyz": "H 0.00 0.00 0.00; O 0.19 -0.40 1.37; In -0.11 -1.20 -1.32; O -1.71 -2.06 0.17; In 0.75 1.56 2.08; In -1.93 -0.63 1.84; O 1.39 -2.70 -0.59; O 1.67 -0.95 -2.68; O 1.55 2.17 -2.14; O -2.93 1.14 1.38", "imaginary_wavenumber_cm⁻¹": 1209}, "end": {"hydrogen_is": "a hydroxyl", "hydrogen": [{"nearest_O_Å": 0.985, "next_O_Å": 1.93, "between_those_O_Å": 2.87, "nearest_O's_metals": "In at 2.21 Å (5 O), In at 2.34 Å (6 O), In at 2.40 Å (6 O)", "Bader_charge_e": 0.59}], "trapped_electrons": {"of_the_highest_filled_level": "In with 3 O has 39% (and gains 0.94 e)"}}, "end_over_the_start_eV": {"r²SCAN": 0.37, "HSE06": 0.42, "DD-PBE0": 0.44, "HISS": 0.7, "HSE06, relaxed": 0.4}, "barrier_eV": {"HSE06": 1.4, "DD-PBE0": 1.42, "HISS": 1.64, "HSE06, relaxed": 1.4}, "barrier's_range_across_methods": {"eV": 0.34, "percent_of_their_mean": 24}, "zero-point_change_eV": -0.05, "rates": {"100 °C": {"prefactor_THz": 230.0, "log10_of_the_rate_per_second": {"r²SCAN": -3.3, "HSE06": -4.5, "DD-PBE0": -4.8, "HISS": -7.8, "HSE06, relaxed": -4.5}, "range_in_decades": 4.6, "H's_rate_over_D's": 2.6}, "250 °C": {"prefactor_THz": 110.0, "log10_of_the_rate_per_second": {"r²SCAN": 1.5, "HSE06": 0.6, "DD-PBE0": 0.4, "HISS": -1.8, "HSE06, relaxed": 0.6}, "range_in_decades": 3.3, "H's_rate_over_D's": 1.8}, "400 °C": {"prefactor_THz": 90.0, "log10_of_the_rate_per_second": {"r²SCAN": 4.2, "HSE06": 3.5, "DD-PBE0": 3.4, "HISS": 1.6, "HSE06, relaxed": 3.5}, "range_in_decades": 2.5, "H's_rate_over_D's": 1.6}}}]}], "note_on_the_runs": "A run of rough relaxations has up to four, with the time of all and the steps of the longest.", "run_times": ["rough r²SCAN relaxations of a search, in our DFT code, 11 runs (166 atoms): 258 to 1,571 s each on 4 vCPUs (AMD EPYC, Intel Xeon).", "rough r²SCAN bands, with their saddles and descents, in our DFT code, 55 runs (166 atoms): 174 to 8,796 s each on 4 vCPUs (AMD EPYC, Intel Xeon).", "r²SCAN saddle search and single point, in our DFT code, 6 runs (166 atoms): 269 to 1,348 s each on 8 vCPUs (AMD EPYC, Intel Xeon).", "single points in HSE06, DD-PBE0, HISS, with the search for lower states, in our DFT code, 10 runs (166 atoms): 44 to 143 s each on one H100.", "HSE06 saddle search and single point, in our DFT code, 5 runs (166 atoms): 38 to 63 s each on one H100.", "r²SCAN relaxation and single point, in our DFT code, 5 runs (166 atoms): 243 to 1,122 s each on 8 vCPUs (AMD EPYC, Intel Xeon).", "HSE06 relaxation and single point, in our DFT code, 5 runs (166 atoms): 26 to 44 s each on one H100.", "the whole cell's rough r²SCAN force constants, by finite differences, in our DFT code, 8 runs (166 atoms): 178 to 271 s each on one H100.", "single points in r²SCAN, HSE06, DD-PBE0, HISS, with the search for lower states, in our DFT code, 2 runs (166 atoms): 54 to 78 s each on one H100."]}